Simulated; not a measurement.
{"stack_from_the_bottom_up": "Mo(110) | about 7.5 F atoms per nm² | NiAl(110)", "subject": "The electrical resistance and the adhesion of a join that holds foreign atoms, such as an etch, a precursor or the air leaves, as at the floor of a via in a chip's wiring.", "series": ["Mo(110) | about 7.5 F atoms per nm² | another conductor (what changes is that conductor, and with it the match of the lattices)", "NiAl(110) | about 7.5 F atoms per nm² | another conductor (what changes is that conductor, and with it the match of the lattices)", "About 7.5 foreign atoms per nm² between Mo(110) and NiAl(110) (what changes is their element)"], "method": {"structure": "Plane-wave PAW r²SCAN in our DFT code, at 0 K, with a smooth cutoff centred on 570 eV and no spin–orbit coupling. The slab has 115 atoms and 66 Å², with vacuum beyond it and a dipole correction. Its crystals share one plane lattice, at which each bulk was relaxed along the normal. Each lead's outer planes keep that bulk's spacing, and the upper ones move as one block. The rest was relaxed with 12 k-points in the plane and 0.2 eV of Gaussian smearing, without spin.", "search": "The learned potentials PET-MAD-XS and PET-MAD proposed forms, in 3,105 relaxations and short anneals. Those varied each crystal's translation and twin, the foreign atoms' places, those of a compound's unlike atoms, and the number of each lead's atoms at its face (by whole formula units), which come from or go to its bulk. The first, independent searches ended 0.09, 0.12, 0.21 and 0.24 J/m² over PET-MAD's lowest, and others went on from their forms, so a lower one may well exist. r²SCAN relaxed 12 forms, and the lowest that kept both leads' crystals whole is given, whose start PET-MAD had put 0.07 J/m² over its own. The faces, their orientation and the repeat were chosen, and the foreign atoms were kept at the join and from forming a gas's molecules, so their loss wasn't tried.", "resistance": "Landauer transmission at zero bias between two semi-infinite perfect crystals, from plane-wave PAW DFT in our DFT code, in r²SCAN, PBEsol and LAK (the meta-GGA of Lebeda, Aschebrock and Kümmel), all on one structure. The junction's potential comes from a slab of 220 atoms, with about 15 Å or more of each crystal, k-points that span 38 Å or more, a Gaussian smearing of 0.1 eV and no search for lower electronic states. Each crystal's potential comes from a bulk run of its own. The plane waves fade out smoothly around 570 eV in r²SCAN, 510 eV in PBEsol and 570 eV in LAK. The conductance per area, G, is averaged over the electrons' energies at 300 K, with the atoms at rest, and is summed over 74 inequivalent k-points in r²SCAN, on a fixed mesh of 12×12. With G₁ and G₂ the perfect crystals' ballistic conductances, the specific resistance is 1/G − (1/G₁ + 1/G₂)/2, a formula that takes the arriving electrons' directions to be randomised. 1 fΩ m² is 10⁻¹⁵ Ω m².", "adhesion": "The work of separation is the least that was found for a cut at the join, with the foreign atoms free to take any place on either face, so a fast crack may need more. The leads' atoms only relax after each such move, though that can rebuild a face. None comes from or goes to the bulk on parting, so the faces keep any vacancies of the join. The potentials relaxed 981 partings, and r²SCAN their best 3. Those came from two independent searches, whose works differed by 0.02 J/m² (1.2%). They tried other places for the foreign atoms only in cuts that ran among them or within about a plane of the nearest, though then from any depth, and only relaxed the other cuts. Each half keeps the stack's plane lattice, and was shaken and relaxed by r²SCAN, with no other search for reconstructions. The energies are single points with 26 k-points and 0.15 eV of smearing, extrapolated to none, each with a search for lower electronic states, which tries other magnetic orders in r²SCAN only. PBEsol and RPBE use r²SCAN's structures, scaled evenly to their own mean volume of the two leads."}, "checks_and_errors": {"resistance": "This method missed its lab check. On sharp joins of 27 pairs of elemental metals, the main method differed from the resistances measured in cold, mostly sputtered multilayers by a factor of 1.8 on average, with 16 too high, and several off by over threefold. A magnet counted by a quarter of the sum of its two spins' resistances. Without the 4 pairs that mix most in those samples the mean factor was 1.6. Where two pairs' measurements differ by over 75%, it ordered them rightly 83% of the time. Through a layer of h-BN it was many orders of magnitude under the one measurement, whose transferred sheet may not have been in clean contact. We found no usable measurement for a conducting liner, a residue or a compound's join. As a second code, SIESTA with TBtrans repeated 88 of our smaller junctions in PBEsol, on the same structures and by the same formula. Of those, 53 had a liner or residue, and 81 were drawn at random. It gave no result on 2 more. It hadn't finished 2 more. Our DFT code's whole resistance differed from SIESTA's by a median 1.9%, and by at most 17%.", "adhesion": "Works of adhesion missed our lab check, on 12 similar pairs, nearly all with Cu. Clean cells at 0 K differed from the measurements, most of which were made hot, by 99% of their size on average (10 too high).", "our_tests_of_these_stacks": "In 12 stacks, longer leads with refined k-points moved the resistance by under 4%, but by 9% through graphene. In eight, denser k-points moved the work by under 1%. The structure is far less sure. Nearly tied forms have differed twofold in resistance. In ten such joins a repeat of 1.6 to 2 times the area, with nearly the same amount, changed the resistance by a median 11% and by up to 33%. It changed the work by a median 11% and by up to 43%, except that the weakest join's doubled. Those changes include any misses of the searches. In 12 drawn at random, a search of twice the effort from another seed ended over 0.01 J/m² lower twice and higher twice, by up to 0.09 J/m² (about 4% of a typical work). ", "limits": "A join with foreign atoms is in the lowest form that was found with the conductors' faces free to rearrange, and not as a process would leave it. Leads of one conductor are aligned or twinned, so their clean join has no ordinary grain boundary and little or no resistance, whereas two conductors' has its own. The repeat is too small for wide islands. Semilocal functionals can make an oxide or a halide conduct too well."}, "layers_in_r²SCAN": {"lower Mo": {"crystal": "bcc", "surface_cells": 9, "principal_strains_in_the_plane_percent": [2.5, 2.5], "strain_along_the_normal_percent": -2.2}, "F": {"atoms": {"F": 5}, "atoms_per_nm2": 7.5, "range_of_their_heights_A": 2.8}, "upper NiAl": {"crystal": "CsCl type", "surface_cells": 6, "principal_strains_in_the_plane_percent": [-2.4, -2.4], "strain_along_the_normal_percent": 1.5, "least_angle_between_its_closest_rows_and_those_of_the_crystal_below_deg": 16}, "atoms_added_to_the_lower_and_the_upper_lead's_perfect_face": [1, 4]}, "resistance": {"by_method": {"r²SCAN": {"specific_resistance_fOhm_m2": 2.4, "conductance_per_fOhm_m2": 0.3014, "perfect_crystal's_ballistic_conductance_per_fOhm_m2": {"lower Mo": 1.11, "upper NiAl": 1.06}, "percent_of_channels_reflected": {"lower Mo": 72.9, "upper NiAl": 71.5}, "percent_that_must_reflect_for_want_of_a_channel_at_the_same_wavevector_of_this_cell": {"lower Mo": 14.0, "upper NiAl": 9.0}, "change_in_the_resistance_on_every_other_k_point_percent": -2.1}, "PBEsol": {"specific_resistance_fOhm_m2": 2.25, "conductance_per_fOhm_m2": 0.3166, "perfect_crystal's_ballistic_conductance_per_fOhm_m2": {"lower Mo": 1.16, "upper NiAl": 1.06}, "percent_of_channels_reflected": {"lower Mo": 72.6, "upper NiAl": 70.1}, "percent_that_must_reflect_for_want_of_a_channel_at_the_same_wavevector_of_this_cell": {"lower Mo": 14.0, "upper NiAl": 6.0}, "change_in_the_resistance_on_every_other_k_point_percent": -2.0}, "LAK": {"specific_resistance_fOhm_m2": 2.56, "conductance_per_fOhm_m2": 0.286, "perfect_crystal's_ballistic_conductance_per_fOhm_m2": {"lower Mo": 1.08, "upper NiAl": 1.05}, "percent_of_channels_reflected": {"lower Mo": 73.5, "upper NiAl": 72.8}, "percent_that_must_reflect_for_want_of_a_channel_at_the_same_wavevector_of_this_cell": {"lower Mo": 12.0, "upper NiAl": 10.0}, "change_in_the_resistance_on_every_other_k_point_percent": -2.6}}, "range_across_methods_as_percent_of_their_mean": 12.6, "what_it_adds_to_a_via_of_10_by_10_nm_in_r²SCAN_ohm": 24.0}, "adhesion": {"the weakest cut": {"work_of_separation_J_m2": {"r²SCAN": 1.73, "PBEsol": 1.76, "RPBE": 1.03}, "F_atoms_on_each_half": {"lower": 5, "upper": 0}, "outer_layers_of_each_relaxed_half_ending_at_its_face": {"lower": "6 Ni + 4 Al + 1 Mo (over 1.0 Å) / 4 Al + 2 Ni (over 0.7 Å) / 5 F", "upper": "6 Al + 6 Ni / 6 Al + 6 Ni"}, "work_functions_of_the_parted_faces_in_r²SCAN_eV": {"lower half": 5.19, "upper half": 4.77}}}, "other_low_forms": [{"r²SCAN_energy_over_the_given_form_J_m2": 0.021, "r²SCAN_specific_resistance_fOhm_m2": 2.06}, {"r²SCAN_energy_over_the_given_form_J_m2": 0.101, "atoms_added_to_the_lower_and_the_upper_lead's_perfect_face": [0, 6], "r²SCAN_specific_resistance_fOhm_m2": 2.27}], "with_copper_for_comparison": {"Cu(111) | about 7.5 F atoms per nm² | Cu(111)": {"specific_resistance_fOhm_m2": {"r²SCAN": 1.11, "PBEsol": 1.05, "LAK": 1.14}, "work_of_separation_J_m2": {"r²SCAN": 1.47, "PBEsol": 1.47, "RPBE": 0.62}, "notes": ["On parting, 1 Cu of the leads moved by over 1 Å (up to 2.7), and the work includes whatever that rebuilding gains."]}}, "bonds_and_charges_in_r²SCAN": {"F": {"its_atoms": {"F": {"atoms": 5}}, "their_neighbours": {"F-F": {"shortest_A": 2.31}, "F-Al": {"shortest_A": 1.76, "within_2.14_A": {"for_each_atom": 1.6, "mean_A": 1.82}}, "F-Ni": {"shortest_A": 2.84}, "F-Mo": {"shortest_A": 2.19, "within_2.42_A": {"for_each_atom": 0.4, "mean_A": 2.23}}}, "the_leads'_atoms_within_its_range_of_heights": {"Ni": {"atoms": 8}, "Al": {"atoms": 8}, "Mo": {"atoms": 1}}, "the_leads'_atoms_that_it_touches_beyond_that_range": {"Mo": {"atoms": 2}, "Al": {"atoms": 1}}}, "the leads' deeper relaxed planes": {"lower Mo": {"Mo": {"atoms": 18}}, "upper NiAl": {"Ni": {"atoms": 12}, "Al": {"atoms": 11}}}}, "notes": ["From the bottom up, the repeat's layers of atoms around the F are 9 Mo / 9 Mo / 4 Al + 4 Ni + 2 F + 1 Mo (over 1.3 Å) / 4 Al + 4 Ni + 3 F (over 1.0 Å) / 6 Al + 6 Ni / 6 Al + 6 Ni, with 2.1, 2.2, 2.0, 2.2 and 2.1 Å between their mean heights. The plane there that the fewest bonds between the leads' atoms cross has 85% as many as in the lower crystal, counting a bond as fading from 2.79 to 3.12 Å.", "On parting, 6 Al + 6 Ni of the leads moved by over 1 Å (up to 1.9), and the work includes whatever that rebuilding gains."], "structure": {"about": "The relaxed slab. Its first 18 atoms and its next 24 are perfect crystal, which the lower and the upper lead continue.", "cell_A": [[8.3886, 0.0, 0.0], [-2.7962, 7.9089, 0.0], [0.0, 0.0, 35.0]], "atoms_A": [["Mo", 3.728, 5.273, 8.679], ["Mo", 5.592, 0.0, 8.679], ["Mo", 4.66, 2.636, 8.679], ["Mo", -1.864, 5.273, 8.679], ["Mo", 0.0, 0.0, 8.679], ["Mo", -0.932, 2.636, 8.679], ["Mo", 0.932, 5.273, 8.679], ["Mo", 2.796, 0.0, 8.679], ["Mo", 1.864, 2.636, 8.679], ["Mo", 4.66, 6.591, 6.5], ["Mo", 6.524, 1.318, 6.5], ["Mo", 5.592, 3.954, 6.5], ["Mo", -0.932, 6.591, 6.5], ["Mo", 0.932, 1.318, 6.5], ["Mo", 0.0, 3.954, 6.5], ["Mo", 1.864, 6.591, 6.5], ["Mo", 3.728, 1.318, 6.5], ["Mo", 2.796, 3.954, 6.5], ["Ni", -0.982, 6.536, 25.605], ["Ni", 3.678, 5.218, 25.605], ["Ni", -0.05, 3.9, 25.605], ["Ni", 4.61, 2.582, 25.605], ["Ni", 0.882, 1.264, 25.605], ["Ni", 2.746, 7.855, 25.605], ["Al", 5.076, 7.195, 25.605], ["Al", 1.348, 5.877, 25.605], ["Al", 6.009, 4.559, 25.605], ["Al", 2.28, 3.241, 25.605], ["Al", 6.941, 1.923, 25.605], ["Al", 3.212, 0.605, 25.605], ["Ni", 5.543, 5.877, 27.66], ["Ni", 1.814, 4.559, 27.66], ["Ni", 6.475, 3.241, 27.66], ["Ni", 2.746, 1.923, 27.66], ["Ni", 7.407, 0.605, 27.66], ["Ni", 0.882, 7.195, 27.66], ["Al", 3.212, 6.536, 27.66], ["Al", -0.516, 5.218, 27.66], ["Al", 4.144, 3.9, 27.66], ["Al", 0.416, 2.582, 27.66], ["Al", 5.076, 1.264, 27.66], ["Al", -1.448, 7.855, 27.66], ["Mo", 0.99, 1.358, 15.167], ["Mo", 0.059, 3.835, 15.186], ["Mo", -1.035, 6.697, 15.166], ["Mo", 3.746, 1.325, 15.107], ["Mo", 2.835, 3.91, 15.167], ["Mo", 1.933, 6.588, 15.221], ["Mo", 6.475, 1.278, 15.163], ["Mo", 5.52, 4.055, 15.305], ["Mo", 4.663, 6.606, 15.268], ["Mo", 1.879, 2.637, 12.992], ["Mo", 0.921, 5.242, 13.084], ["Mo", -0.009, 7.874, 13.056], ["Mo", 4.687, 2.653, 13.049], ["Mo", 3.734, 5.27, 13.037], ["Mo", 2.806, 7.882, 13.048], ["Mo", -0.922, 2.656, 13.084], ["Mo", 6.509, 5.291, 13.114], ["Mo", -0.013, 0.028, 13.0], ["Mo", 2.801, 3.953, 10.862], ["Mo", 1.86, 6.59, 10.867], ["Mo", 3.746, 1.308, 10.86], ["Mo", 5.6, 3.954, 10.873], ["Mo", 4.663, 6.592, 10.87], ["Mo", 6.515, 1.329, 10.846], ["Mo", -0.009, 3.964, 10.885], ["Mo", -0.934, 6.583, 10.87], ["Mo", 0.936, 1.32, 10.863], ["Ni", 7.399, 0.675, 19.479], ["Ni", 4.354, 2.529, 17.28], ["Ni", 3.202, 6.395, 19.48], ["Ni", 0.201, 0.799, 17.311], ["Ni", 2.851, 1.94, 19.496], ["Al", 5.142, 1.436, 19.5], ["Al", 2.889, 0.527, 17.431], ["Al", 5.091, 6.509, 17.938], ["Al", 1.336, 5.49, 18.066], ["Al", 3.966, 4.091, 19.305], ["Al", 0.583, 2.51, 19.268], ["Ni", 2.774, 7.896, 21.461], ["Ni", -0.928, 6.537, 21.626], ["Ni", 3.7, 5.166, 21.622], ["Ni", -0.02, 3.917, 21.714], ["Ni", 4.567, 2.578, 21.615], ["Ni", 0.863, 1.288, 21.404], ["Al", 3.21, 0.612, 21.529], ["Al", 5.052, 7.134, 21.383], ["Al", 1.39, 5.879, 21.324], ["Al", 6.064, 4.578, 21.35], ["Al", 2.277, 3.254, 21.473], ["Al", 6.961, 1.964, 21.49], ["Ni", 0.892, 7.191, 23.545], ["Ni", 5.543, 5.881, 23.519], ["Ni", 1.817, 4.574, 23.545], ["Ni", 6.471, 3.256, 23.523], ["Ni", 2.748, 1.926, 23.57], ["Ni", 7.406, 0.588, 23.525], ["Al", -1.456, 7.868, 23.547], ["Al", 3.212, 6.55, 23.542], ["Al", -0.512, 5.234, 23.604], ["Al", 4.147, 3.9, 23.592], ["Al", 0.421, 2.556, 23.579], ["Al", 5.088, 1.255, 23.562], ["F", -1.695, 6.127, 18.589], ["F", 5.837, 4.182, 19.572], ["F", 6.928, 3.967, 17.083], ["F", 0.262, 4.278, 18.912], ["Ni", 1.909, 2.731, 17.132], ["Ni", 1.0, 7.427, 19.47], ["Al", 6.788, 2.291, 17.584], ["Mo", 2.802, 7.847, 17.276], ["Ni", 3.454, 5.069, 17.167], ["Al", -1.394, 7.689, 19.513], ["F", 0.061, 5.681, 16.769]]}, "run_times": ["r²SCAN relaxation of a bulk crystal, in our DFT code (1 atoms): 5 s on 8 vCPUs (AMD EPYC).", "r²SCAN relaxation of a bulk crystal, in our DFT code (2 atoms): 9 s on 16 vCPUs (AMD EPYC).", "r²SCAN relaxation of the bulk crystals on their common plane lattice, in our DFT code (2 atoms): 43 s on 16 vCPUs (AMD EPYC).", "search for the stack's forms with the learned potentials PET-MAD-XS and PET-MAD, 10 runs (106 to 117 atoms): 1,292 to 5,254 s each on 16 vCPUs (AMD EPYC, Intel Xeon).", "r²SCAN relaxation of the stack, in our DFT code, 12 runs (113 to 117 atoms): 411 to 1,626 s each on 16 vCPUs (AMD EPYC, Intel Xeon).", "r²SCAN single point of a strained bulk crystal, in our DFT code, 2 runs (1 to 2 atoms): 50 to 65 s each on 16 vCPUs (AMD EPYC, Intel Xeon).", "r²SCAN single point, in our DFT code, 2 runs (115 atoms): 69 to 75 s each on one H100.", "r²SCAN single point, in our DFT code (116 atoms): 1,895 s on 32 vCPUs (Intel Xeon).", "search for the weakest cut with the learned potentials PET-MAD-XS and PET-MAD, 2 runs (115 atoms): 514 to 538 s each on 16 vCPUs (Intel Xeon).", "r²SCAN relaxation of one of the parted halves, in our DFT code, 6 runs (48 to 67 atoms): 51 to 470 s each on 16 vCPUs (AMD EPYC 9R45, Intel Xeon).", "r²SCAN single point, in our DFT code, 2 runs (48 to 67 atoms): 373 to 1,857 s each on 16 vCPUs (AMD EPYC 9R45, Intel Xeon).", "PBEsol relaxation of a bulk crystal, in our DFT code (1 atoms): 7 s on 8 vCPUs (AMD EPYC).", "PBEsol relaxation of a bulk crystal, in our DFT code (2 atoms): 12 s on 16 vCPUs (AMD EPYC).", "PBEsol single point, in our DFT code, 2 runs (48 to 67 atoms): 193 to 393 s each on 16 vCPUs (AMD EPYC).", "RPBE relaxation of a bulk crystal, in our DFT code (1 atoms): 7 s on 8 vCPUs (AMD EPYC).", "RPBE relaxation of a bulk crystal, in our DFT code (2 atoms): 18 s on 16 vCPUs (AMD EPYC).", "RPBE single point, in our DFT code, 2 runs (48 to 67 atoms): 454 to 776 s each on 16 vCPUs (Intel Xeon).", "PBEsol single point, in our DFT code (115 atoms): 51 s on one H100.", "RPBE single point, in our DFT code (115 atoms): 39 s on one H100.", "r²SCAN transmission in our DFT code, 3 runs (220 to 221 atoms): 114 to 129 s each on one H100.", "PBEsol transmission in our DFT code (220 atoms): 115 s on one H100.", "LAK transmission in our DFT code (220 atoms): 118 s on one H100."]}